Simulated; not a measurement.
{"material": "amorphous Ge₃₁Ga₁₁Se₅₈", "nominal_atomic_percent": {"Ga": 11.0, "Ge": 31.0, "Se": 58.0}, "how_its_cells_were_made": "A learned potential (a NEP) cooled 6 melts of about 100 atoms (starting temperature 1200 K) at 0.7 K/ps, under 0.3 GPa, and another, PET-MAD, annealed them. VASP, in r²SCAN+rVV10 without spin, then relaxed each glass's atoms and volume at 0 K. The melts were cooled under a load, which was chosen to bring six trial glasses near their measured densities. So fast a quench leaves more disorder than a real glass has, and the composition may really crystallise or unmix.", "cell": "Number 5 of 6. One cell's values scatter about the glass's.", "atoms_in_the_cell": {"Ga": 10, "Ge": 30, "Se": 56}, "structure": {"method": "A learned potential's quench, last relaxed in r²SCAN+rVV10 by our DFT code.", "cubic_cell_side_angstrom": 13.703, "positions_angstrom": {"Ga": [[8.69, 2.7, 6.48], [6.35, 2.61, 13.14], [0.9, 10.86, 7.4], [2.16, 1.94, 5.23], [9.5, 1.1, 0.47], [9.27, 13.52, 4.28], [12.36, 6.69, 4.22], [5.3, 11.51, 7.97], [11.45, 12.22, 9.12], [11.07, 7.44, 0.8]], "Ge": [[4.27, 10.3, 1.84], [12.07, 5.65, 11.39], [5.9, 2.89, 9.96], [1.04, 0.28, 9.75], [9.34, 7.94, 11.34], [0.71, 10.41, 10.89], [11.85, 2.63, 9.52], [8.62, 10.3, 6.36], [4.32, 5.6, 12.25], [6.73, 1.88, 3.54], [9.51, 5.64, 8.65], [2.3, 12.98, 2.34], [12.7, 4.09, 6.16], [1.35, 9.35, 3.99], [6.99, 8.76, 13.5], [3.39, 8.62, 12.6], [6.29, 8.09, 5.45], [1.08, 2.98, 10.89], [4.36, 5.05, 7.14], [7.71, 11.5, 10.16], [9.71, 9.53, 2.66], [10.58, 2.87, 3.18], [3.68, 2.29, 1.95], [3.36, 6.6, 3.91], [3.24, 8.3, 7.23], [3.19, 0.25, 8.17], [12.47, 0.11, 11.72], [2.87, 3.6, 12.45], [5.41, 3.86, 5.22], [13.54, 1.59, 1.08]], "Se": [[12.16, 11.19, 11.25], [8.14, 0.41, 6.31], [3.06, 11.83, 6.83], [3.64, 9.14, 4.74], [2.29, 12.13, 10.77], [3.92, 7.33, 10.68], [2.0, 3.79, 0.92], [1.53, 13.7, 0.22], [3.18, 3.74, 3.95], [11.06, 2.6, 7.09], [5.28, 13.56, 9.27], [4.17, 1.31, 6.27], [4.07, 6.99, 0.52], [4.55, 10.64, 13.03], [10.17, 3.36, 0.95], [0.96, 0.25, 4.04], [5.88, 6.07, 4.05], [7.53, 4.17, 7.94], [12.62, 4.17, 3.73], [0.88, 2.96, 7.0], [0.63, 9.1, 8.95], [8.58, 3.68, 4.24], [13.34, 12.96, 7.82], [5.95, 3.46, 1.63], [9.76, 10.57, 8.51], [12.99, 2.55, 12.43], [3.76, 3.95, 9.18], [4.59, 12.67, 2.55], [10.19, 7.11, 3.14], [5.49, 7.13, 7.66], [0.53, 7.37, 2.91], [6.52, 4.72, 11.85], [13.41, 10.09, 5.44], [6.53, 11.29, 5.87], [12.39, 6.39, 6.58], [8.77, 10.17, 12.07], [11.54, 7.77, 10.46], [12.73, 5.92, 13.66], [7.87, 7.12, 9.78], [1.59, 10.66, 1.97], [11.41, 0.8, 3.88], [6.01, 9.89, 9.51], [11.55, 13.49, 0.28], [1.01, 8.89, 12.68], [2.32, 6.12, 6.32], [10.23, 4.15, 10.79], [10.11, 11.12, 4.59], [0.24, 5.1, 9.99], [10.5, 0.49, 10.19], [8.71, 7.99, 6.11], [8.07, 0.05, 2.2], [7.39, 9.58, 2.16], [8.98, 6.82, 13.42], [11.42, 9.82, 1.09], [4.3, 1.73, 12.15], [7.97, 1.08, 12.36]]}}, "density": {"method": "The volume that VASP's r²SCAN+rVV10 gave after the learned potential's quench.", "known_error": "It was about 4% under the measured density in 32 chalcogenide glasses and films.", "g_per_cm3": 4.71}, "thermal_conductivity": {"method": "Calculated by the harmonic theory of Allen and Feldman, in r²SCAN+rVV10 without spin, by our plane-wave PAW DFT code. That relaxed the cell's atoms again at its volume, to 0.003 eV/Å, and found its force constants by perturbation theory, at 420 eV and Γ. They were interpolated to 4×4×4 wavevectors. The long-ranged forces of the Born charges are left out in this cell, where the filled and empty levels at that k-point, which may be a defect's, lie within 0.5 eV, and the levels there are smeared by 0.05 eV. A mode's diffusivity sums its couplings to the others by the heat flux, and we gave that sum's delta function a Gaussian's standard deviation of 0.44 meV, which is four spacings of the lower half of the modes. The modes have Bose–Einstein statistics, and the structure is frozen at every temperature. Anharmonicity, the long free paths of sound waves, any electrons' heat and a film's interfaces are left out.", "known_error": "It usually reads low, and it failed its check on changes. For about 35 chalcogenide glasses and films at room temperature, it gave a median of about 0.75 of the measured value, and 0.6 to 1.15 for eight in ten. Most bulk selenides read about 0.7, as did Ge₂Sb₂Te₅, the best-measured film, while one laboratory's films and two Te-rich glasses mostly read high. It followed the changes among bulk Ge–Ga–Se glasses, but among like tellurides it did worse than assuming none. Other temperatures are unchecked, and many such glasses soften or crystallise below 600 K.", "at_300_k_w_per_m_k": 0.202, "along_x_y_and_z_at_300_k_w_per_m_k": [0.197, 0.197, 0.212], "by_temperature_w_per_m_k": {"100 K": 0.178, "150 K": 0.192, "200 K": 0.198, "250 K": 0.201, "300 K": 0.202, "400 K": 0.204, "500 K": 0.205, "600 K": 0.205}}, "run_times": ["r²SCAN+rVV10 relaxation, perturbation theory and Allen–Feldman sums in our DFT code (96 atoms): 3,053 s on 16 vCPUs (AMD EPYC)."]}